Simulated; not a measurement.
{"formula": "YNiRhGa2", "space_group": "P4/nmm", "property": "electric field gradients and quadrupole couplings", "method": {"name": "r²SCAN", "program": "dft", "known_error": "In our tests on 74 crystals, 83 quadrupole couplings of various elements lay typically 10% from the measured ones, and within 25% four times in five, though small ones can be far off."}, "notes": ["The gradients are for atoms at rest. Vzz is the tensor's principal value of largest size. A coupling is the size of eQVzz/h, for the isotope's tabulated quadrupole moment Q (Stone, IAEA, INDC(NDS)-0833, 2021). A site's number counts its element's sites in the structure's order."], "caution": "Some of these results are doubtful; see the notes after them.", "structure": {"origin_choice": 2, "cell": {"a": 4.205, "c": 9.47}, "sites": [["Y", "2c", 0.25, 0.25, 0.245], ["Ni", "2c", 0.25, 0.25, 0.6193], ["Rh", "2a", 0.75, 0.25, 0], ["Ga", "2b", 0.75, 0.25, 0.5], ["Ga", "2c", 0.25, 0.25, 0.8639]], "relaxed_in": "r²SCAN", "starting_structure": "a guess, made by putting other elements into another crystal's structure, and relaxing or resizing it with learned potentials"}, "values": {"sites": {"Y": {"Vzz_1e21_V_per_m2": -1.09, "asymmetry": 0.0}, "Ni": {"Vzz_1e21_V_per_m2": null}, "Rh": {"Vzz_1e21_V_per_m2": 8.69, "asymmetry": 0.0}, "Ga1": {"Vzz_1e21_V_per_m2": -0.66, "asymmetry": 0.0, "Vzz_axis": "along c", "isotope": "69Ga", "quadrupole_coupling_size_MHz": 2.72, "highest_NQR_line_MHz": 1.36}, "Ga2": {"Vzz_1e21_V_per_m2": -2.56, "asymmetry": 0.0, "Vzz_axis": "along c (towards a neighbouring Ni)", "isotope": "69Ga", "quadrupole_coupling_size_MHz": 10.6, "highest_NQR_line_MHz": 5.29}}}, "ground_state": {"method": "r²SCAN", "program": "dft", "energy_above_hull_meV_per_atom": 2, "magnetic_order": "none"}, "notes_on_the_results": {"notes": ["In 10²¹ V/m², Vzz comes out as −0.09 (asymmetry 0.00) at Ni. That isn't given as a value, since it changes much with the k-points.", "By Löwdin's projections, Ga1's p orbital along the axis of Vzz holds 0.88 electrons, and the two across it 0.79 each on average; Ga2's p orbital along the axis of Vzz holds 0.83 electrons, and the two across it 0.80 each on average. These counts move charge from anions to cations, so they compare only between sites with like neighbours, and to about 0.03 electron. In our tests an imbalance of under 0.2 electron followed the gradient poorly.", "At Y and Rh, a coarser mesh of k-points may change the gradient by up to a quarter, or by 0.04 × 10²¹ V/m² where it is small."]}, "run_times": {"this_property": ["r²SCAN single point with electric field gradients (10 atoms, 2,352 k-points): 21 s on 16 vCPUs (AMD EPYC).", "r²SCAN single point with electric field gradients (10 atoms, 1,152 k-points): 44 s on 4 vCPUs (AMD EPYC).", "r²SCAN single point (10 atoms, 576 k-points): 37 s on 4 vCPUs (AMD EPYC).", "Together these used 11 vCPU-minutes."]}}